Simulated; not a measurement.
{"formula": "La3Mo4O16F", "space_group": "P-1", "property": "point defect", "of": {"defect": "O vacancy", "site": ["O", "2i", 0.4505, 0.8272, 0.0001]}, "method": {"name": "r²SCAN supercell at one k-point, searched from several starting structures in PBEsol, corrected for its size, and set against HSE06's band edges", "program": "VASP 6.6.1, with our DFT code for the band edges and the permittivity, and pydefect 0.10.1 for the correction", "known_error": "Seven anion vacancies' levels were 0.6 eV from measured ones on average; formation energies were 0.5 eV off for Schottky and Frenkel pairs, nearly all in halides, and a like calculation of neutral oxygen vacancies was 0.8 eV off."}, "notes": ["The remaining notes are on the crystal's structure and ground state.", "In a wide-gap oxide of Ti, V, Nb, Ta, Mo or W, the gap in r²SCAN is typically 0 to 15% below the measured edge of absorption, by our tests."], "caution": "Some of these results are doubtful; see the notes after them.", "structure": {"cell": {"a": 7.255, "b": 7.461, "c": 14.74, "alpha": 102.36, "beta": 101.33, "gamma": 100.24}, "sites": [["La", "2i", 0.1085, 0.1643, 0.2389], ["La", "2i", 0.2162, 0.7206, 0.3774], ["La", "2i", 0.2797, 0.6555, 0.1052], ["Mo", "2i", 0.1603, 0.4255, 0.8309], ["Mo", "2i", 0.2286, 0.2598, 0.4883], ["Mo", "2i", 0.3089, 0.0918, 0.015], ["Mo", "2i", 0.4003, 0.9246, 0.6715], ["O", "2i", 0.0291, 0.7859, 0.2139], ["O", "2i", 0.0697, 0.2275, 0.5616], ["O", "2i", 0.0915, 0.5448, 0.9321], ["O", "2i", 0.1249, 0.543, 0.7412], ["O", "2i", 0.1429, 0.9613, 0.9081], ["O", "2i", 0.164, 0.4168, 0.4186], ["O", "2i", 0.191, 0.9176, 0.7151], ["O", "2i", 0.2086, 0.0572, 0.3921], ["O", "2i", 0.24, 0.3051, 0.0436], ["O", "2i", 0.2631, 0.9957, 0.1141], ["O", "2i", 0.3346, 0.8928, 0.5466], ["O", "2i", 0.3951, 0.388, 0.8611], ["O", "2i", 0.4349, 0.8498, 0.2765], ["O", "2i", 0.4505, 0.8272, 0.0001], ["O", "2i", 0.4635, 0.3375, 0.5595], ["O", "2i", 0.4752, 0.2444, 0.3], ["F", "2i", 0.2317, 0.4854, 0.2309]], "relaxed_in": "r²SCAN", "starting_structure": "a calculated one from the Materials Project"}, "values": {"host_band_gap_eV": 5.09, "stable_charges": [2, 1, 0], "further_charges_may_be_stable": true, "transition_levels": [{"charges": "+2/+1", "above_valence_band_eV": 3.4, "below_conduction_band_eV": 1.69}, {"charges": "+1/0", "above_valence_band_eV": 3.59, "below_conduction_band_eV": 1.5}], "formation_energy_with_fermi_level_at_valence_band_top_eV": {"+2": -4.88, "+1": -1.48, "0": 2.11}, "formation_energy_with_fermi_level_in_mid_gap_eV": 0.21, "growth_for_these_energies": {"favours_the_defect": "most", "chemical_potentials_from_elements_at_0_K_eV": {"O": -2.33}, "in_equilibrium_with": ["the phases into which the crystal would decompose, in its place", "solid La₂Mo₃O₁₂ from the Materials Project", "solid MoO₂ from the Materials Project", "solid La₆Mo₈O₃₃"]}, "opposite_growth": {"chemical_potentials_from_elements_at_0_K_eV": {"O": -1.1}, "in_equilibrium_with": ["the phases into which the crystal would decompose, in its place", "O₂ gas at 1000 K and 1 bar"], "adds_to_formation_energy_eV": 1.23}, "unpaired_electrons": {"+2": 0, "+1": 1, "0": 0}, "capture_of_a_carrier": {"charge_before": 1, "captures": "hole", "zero_phonon_line_eV": 3.4, "relaxation_energy_eV": 0.87, "mean_phonon_energy_meV": 76, "huang_rhys_factor": null, "classical_barrier_to_nonradiative_capture_eV": 1.82, "emission_peak_if_radiative_eV": 2.52, "emission_width_at_300_K_eV": 0.64}}, "ground_state": {"method": "r²SCAN", "program": "our DFT code", "energy_above_hull_meV_per_atom": 8, "magnetic_order": "none"}, "notes_on_the_results": {"notes": ["Charges from +2 to 0 were calculated, in a supercell of 96 atoms whose images lie 9.4 Å apart. There, at one mean-value k-point, away from Γ, VASP relaxed seven defect structures with PBEsol, and then, with r²SCAN, the best at each charge that the defect held. A relaxation stops, often at its first step in the second functional, once it is predicted to gain under 4 meV more in the first or 8 meV in the second, and that gain is counted. One that runs out of steps may have up to 50 meV left. The size correction (after Kumagai and Oba) uses a static permittivity of 11.8 to 14.1 by axis. Of two sites it is on the one that is lowest at a charge of +2, by 0.03 eV in PBEsol. Its other charges were started only there, and on another site its levels may differ. Of the 16 sites that O has, only three were calculated.", "Aligned by the mean electrostatic potential, HSE06's valence-band top lies 0.69 eV below r²SCAN's, and its conduction-band bottom 0.40 eV above r²SCAN's, whose gap is 4.00 eV with the supercell's settings. Unless it is said below, a deep level stays put while those edges move, so its depth changes by that edge's shift.", "At a charge of +2, its nearest Mo (at first 1.81 Å away) moves about 0.35 Å outwards. At a charge of +1, with one unpaired electron and 80% of the atoms' spin on two Mo, one O atom nearby moves 1.2 Å, to lie between two empty sites, and then has 2 Mo at 1.85 to 1.88 Å. At a charge of 0, its nearest Mo (at first 1.81 Å away) moves by under 0.05 Å on average.", "These energies put the crystal 8 meV per atom above its competing phases of other formulas, which is within the functional's error, so it is taken as level with them, which narrows the chemical potentials' range or fixes them.", "At a charge of +1 the defect can capture a hole from the valence-band top, which frees 3.40 eV. The atoms then move, by 4.4 amu^½ Å in mass-weighted distance, and give 0.87 eV to phonons, so the emission peaks at 2.52 eV. Of that relaxation, 0.32 eV is the correction for the cell's size, mostly for the ions' polarisation beyond it. The motion and its forces are only those within the cell. By the forces that set off that motion, the phonons' mean energy is 76 meV, and so the Huang–Rhys factor is 11. That makes the band 0.61 eV wide at half its height in the cold, and 0.64 eV at 300 K. The two states' parabolas cross 1.8 eV up, which is the classical barrier to capture without light. Any error in HSE06's gap passes into these energies. Stiff modes rule the phonons' mean energy, and far softer ones the atoms' motion, so that Huang–Rhys factor can't be trusted. The hole is taken from its band's edge, though by this method it first traps itself in this crystal, by 1.06 eV, which would lower the zero-phonon line by as much. In our tests in GaN, this method's emission peaks were 0.15 to 0.9 eV too low.", "It didn't settle on every site, so a lower one may have been missed. No run was made at a negative charge, since the search stops where PBEsol shows no level of the defect's own for more electrons, so such a state isn't ruled out.", "F₂ and O₂ are taken as no richer than at 1000 K and 1 bar, and all else is at 0 K. With the Fermi level less than 2.44 eV above the valence-band top its energy is below zero, so it would form until it had pushed the Fermi level back.", "The charge +1 is stable by only 0.10 eV, which is within this method's error, so it may not be stable at all. Only the nearest neighbours are listed, so longer bonds may be left out. In such a compound of Mo, HSE06's gap may be too wide as well as too narrow, and the levels' depths err with it. The edges' error also passes into the formation energies of charged states, and of those with a shallow or localised carrier."]}, "run_times": {"this_property": ["Our DFT code, r²SCAN single point (48 atoms, 18 k-points): 17 s on 16 vCPUs (AMD EPYC).", "Our DFT code, HSE06 single point with band energies (48 atoms, 8 k-points, bands at 5 k-points): 8.1 min on 32 vCPUs (AMD EPYC).", "Our DFT code, r²SCAN single point with band energies (48 atoms, 32 k-points, bands at 4 k-points): 11 s on 16 vCPUs (AMD EPYC).", "Our DFT code, r²SCAN DFPT Γ-point phonons, permittivity and Born charges with their ground state (48 atoms, 18 k-points, further k-points of its own for the field's response): 5.0 min on 16 vCPUs (AMD EPYC).", "pydefect, finite-size charge corrections, 9 runs: 2 to 3 s each on 4 vCPUs (AMD EPYC), summing to 26 s.", "Its runs, timed or not, include those on the perfect crystal, and any on an element, but not those behind its hull of competing phases."]}}